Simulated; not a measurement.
{"series": "surface segregation, as the dopant changes (its sublattice: anion sites; crystal: GaP; face: (110); cover: none)", "what_changes": "the dopant", "about": "These values are gathered from the members' own records, and the series may have further members that aren't given here. A pair of members is compared in the methods that have both. The methods disagree on it if two put it in opposite orders, each by more than any stated margin, and it's otherwise too close to tell if one is within that margin. Signs are counted likewise. A percentage is null where the mean size is within the margin. Agreement between methods doesn't show that they're right.", "quantities": [{"quantity": "the segregation energy from a deep layer to the lowest site in the outermost layer of the atoms that it replaces, with any cover left in place, in eV", "methods_and_checks": ["Plane-wave PAW DFT on slabs in the DFT code, with no zero-point terms. The structures were relaxed with r²SCAN+rVV10, and any other method is a single point on those. This sort of step missed our check against measurements. Against 6 measured segregation enthalpies on Si(001) and Ge(001), r²SCAN+rVV10 was off by 0.29 eV on average (53% of their mean size), and too low in 4. On the same structures the error was 0.30 eV (53%) in HSE06-D3(BJ), 0.26 eV (47%) in rev-vdW-DF2, 0.28 eV (51%) in RPBE. Of 9 differences over 0.3 eV between those cases, r²SCAN+rVV10 had the right sign in 8, and was off by 0.39 eV (72%) on average. The references are all one laboratory's, from growth that may not have reached equilibrium, and no compound was checked. RPBE has no dispersion term, so can put a state that dispersion binds, as it does a large adsorbed molecule, far too high. The methods' agreement is therefore also counted without it. "], "members": [{"member": "As", "r²SCAN+rVV10": -0.27, "HSE06-D3(BJ)": -0.24, "rev-vdW-DF2": -0.31, "RPBE": -0.31, "ωB97M-V": -0.24}, {"member": "Bi", "r²SCAN+rVV10": -1.36, "HSE06-D3(BJ)": -1.24, "rev-vdW-DF2": -1.41, "RPBE": -1.48, "ωB97M-V": -1.27}, {"member": "C", "note": "The program warned of one of its states in HSE06-D3(BJ).", "r²SCAN+rVV10": -0.15, "HSE06-D3(BJ)": -0.46, "rev-vdW-DF2": 0.21, "RPBE": 0.12}, {"member": "N", "r²SCAN+rVV10": -0.25, "HSE06-D3(BJ)": -0.35, "rev-vdW-DF2": -0.13, "RPBE": -0.14, "ωB97M-V": -0.2}, {"member": "O", "note": "Its own record lists a doubt.", "r²SCAN+rVV10": -1.2, "HSE06-D3(BJ)": -1.35, "rev-vdW-DF2": -0.96, "RPBE": -0.97}, {"member": "S", "note": "Its own record lists a doubt. On a finer k-mesh, r²SCAN+rVV10 gives -0.94 eV. The program warned of one of its states in HSE06-D3(BJ).", "r²SCAN+rVV10": -1.0, "HSE06-D3(BJ)": -1.07, "rev-vdW-DF2": -0.87, "RPBE": -0.91}, {"member": "Se", "note": "Its own record lists a doubt. On a finer k-mesh, r²SCAN+rVV10 gives -1.02 eV. The program warned of one of its states in HSE06-D3(BJ).", "r²SCAN+rVV10": -1.08, "HSE06-D3(BJ)": -1.1, "rev-vdW-DF2": -0.99, "RPBE": -1.02}, {"member": "Si", "note": "The program warned of one of its states in HSE06-D3(BJ).", "r²SCAN+rVV10": -0.41, "HSE06-D3(BJ)": -0.73, "rev-vdW-DF2": -0.17, "RPBE": -0.19}, {"member": "Te", "note": "Its own record lists a doubt. On a finer k-mesh, r²SCAN+rVV10 gives -1.37 eV. The program warned of one of its states in HSE06-D3(BJ).", "r²SCAN+rVV10": -1.43, "HSE06-D3(BJ)": -1.36, "rev-vdW-DF2": -1.34, "RPBE": -1.4}], "agreement": {"margin": 0.03, "all methods but RPBE": {"on_each_member's_sign": {"agree": 8, "disagree": 1}, "on_each_pair's_order": {"agree": 27, "disagree": 6, "too_close_to_tell": 3}}, "all methods": {"on_each_member's_sign": {"agree": 8, "disagree": 1}, "on_each_pair's_order": {"agree": 27, "disagree": 7, "too_close_to_tell": 2}}, "HSE06-D3(BJ) against r²SCAN+rVV10": {"on_each_member's_sign": {"agree": 9, "disagree": 0}, "on_each_pair's_order": {"agree": 30, "disagree": 3, "too_close_to_tell": 3}, "mean_difference": -0.0833, "mean_absolute_difference_as_percent_of_the_mean_size": 16.6, "mean_absolute_difference_in_changes_between_members_as_percent_of_their_mean_size": 30.4}, "rev-vdW-DF2 against r²SCAN+rVV10": {"on_each_member's_sign": {"agree": 8, "disagree": 1}, "on_each_pair's_order": {"agree": 32, "disagree": 2, "too_close_to_tell": 2}, "mean_difference": 0.131, "mean_absolute_difference_as_percent_of_the_mean_size": 19.0, "mean_absolute_difference_in_changes_between_members_as_percent_of_their_mean_size": 25.7}, "ωB97M-V against r²SCAN+rVV10": {"on_each_member's_sign": {"agree": 3, "disagree": 0}, "on_each_pair's_order": {"agree": 2, "disagree": 0, "too_close_to_tell": 1}, "mean_difference": 0.0567, "mean_absolute_difference_as_percent_of_the_mean_size": 9.0, "mean_absolute_difference_in_changes_between_members_as_percent_of_their_mean_size": 5.4}, "RPBE against r²SCAN+rVV10": {"on_each_member's_sign": {"agree": 8, "disagree": 1}, "on_each_pair's_order": {"agree": 32, "disagree": 3, "too_close_to_tell": 1}, "mean_difference": 0.0944, "mean_absolute_difference_as_percent_of_the_mean_size": 16.4, "mean_absolute_difference_in_changes_between_members_as_percent_of_their_mean_size": 25.5}}}, {"quantity": "the segregation energy from a deep layer to the lowest site in the second outermost layer of the atoms that it replaces, with any cover left in place, in eV", "methods_and_checks": ["Plane-wave PAW DFT on slabs in the DFT code, with no zero-point terms. The structures were relaxed with r²SCAN+rVV10, and any other method is a single point on those. This sort of step missed our check against measurements. Against 6 measured segregation enthalpies on Si(001) and Ge(001), r²SCAN+rVV10 was off by 0.29 eV on average (53% of their mean size), and too low in 4. On the same structures the error was 0.30 eV (53%) in HSE06-D3(BJ), 0.26 eV (47%) in rev-vdW-DF2, 0.28 eV (51%) in RPBE. Of 9 differences over 0.3 eV between those cases, r²SCAN+rVV10 had the right sign in 8, and was off by 0.39 eV (72%) on average. The references are all one laboratory's, from growth that may not have reached equilibrium, and no compound was checked. RPBE has no dispersion term, so can put a state that dispersion binds, as it does a large adsorbed molecule, far too high. The methods' agreement is therefore also counted without it. "], "members": [{"member": "As", "r²SCAN+rVV10": -0.01, "HSE06-D3(BJ)": 0.0, "rev-vdW-DF2": -0.03, "RPBE": -0.03, "ωB97M-V": -0.01}, {"member": "Bi", "r²SCAN+rVV10": -0.22, "HSE06-D3(BJ)": -0.16, "rev-vdW-DF2": -0.27, "RPBE": -0.27, "ωB97M-V": -0.17}, {"member": "C", "note": "The program warned of one of its states in HSE06-D3(BJ).", "r²SCAN+rVV10": -0.18, "HSE06-D3(BJ)": -0.22, "rev-vdW-DF2": -0.1, "RPBE": -0.11}, {"member": "N", "r²SCAN+rVV10": -0.28, "HSE06-D3(BJ)": -0.31, "rev-vdW-DF2": -0.24, "RPBE": -0.24, "ωB97M-V": -0.3}, {"member": "O", "note": "Its own record lists a doubt.", "r²SCAN+rVV10": -0.35, "HSE06-D3(BJ)": -0.39, "rev-vdW-DF2": -0.31, "RPBE": -0.32}, {"member": "S", "note": "Its own record lists a doubt. On a finer k-mesh, r²SCAN+rVV10 gives -0.33 eV. The program warned of one of its states in HSE06-D3(BJ).", "r²SCAN+rVV10": -0.39, "HSE06-D3(BJ)": -0.4, "rev-vdW-DF2": -0.35, "RPBE": -0.4}, {"member": "Se", "note": "Its own record lists a doubt. On a finer k-mesh, r²SCAN+rVV10 gives -0.3 eV. The program warned of one of its states in HSE06-D3(BJ).", "r²SCAN+rVV10": -0.36, "HSE06-D3(BJ)": -0.36, "rev-vdW-DF2": -0.34, "RPBE": -0.39}, {"member": "Si", "note": "The program warned of one of its states in HSE06-D3(BJ).", "r²SCAN+rVV10": -0.16, "HSE06-D3(BJ)": -0.25, "rev-vdW-DF2": -0.1, "RPBE": -0.08}, {"member": "Te", "note": "Its own record lists a doubt. On a finer k-mesh, r²SCAN+rVV10 gives -0.38 eV. The program warned of one of its states in HSE06-D3(BJ).", "r²SCAN+rVV10": -0.44, "HSE06-D3(BJ)": -0.4, "rev-vdW-DF2": -0.42, "RPBE": -0.49}], "agreement": {"margin": 0.03, "all methods but RPBE": {"on_each_member's_sign": {"agree": 8, "disagree": 0, "too_close_to_tell": 1}, "on_each_pair's_order": {"agree": 27, "disagree": 2, "too_close_to_tell": 7}}, "all methods": {"on_each_member's_sign": {"agree": 8, "disagree": 0, "too_close_to_tell": 1}, "on_each_pair's_order": {"agree": 27, "disagree": 2, "too_close_to_tell": 7}}, "HSE06-D3(BJ) against r²SCAN+rVV10": {"on_each_member's_sign": {"agree": 8, "disagree": 0, "too_close_to_tell": 1}, "on_each_pair's_order": {"agree": 28, "disagree": 2, "too_close_to_tell": 6}, "mean_difference": -0.0111, "mean_absolute_difference_as_percent_of_the_mean_size": 13.4, "mean_absolute_difference_in_changes_between_members_as_percent_of_their_mean_size": 33.4}, "rev-vdW-DF2 against r²SCAN+rVV10": {"on_each_member's_sign": {"agree": 8, "disagree": 0, "too_close_to_tell": 1}, "on_each_pair's_order": {"agree": 32, "disagree": 0, "too_close_to_tell": 4}, "mean_difference": 0.0256, "mean_absolute_difference_as_percent_of_the_mean_size": 15.5, "mean_absolute_difference_in_changes_between_members_as_percent_of_their_mean_size": 28.3}, "ωB97M-V against r²SCAN+rVV10": {"on_each_member's_sign": {"agree": 2, "disagree": 0, "too_close_to_tell": 1}, "on_each_pair's_order": {"agree": 3, "disagree": 0}, "mean_difference": 0.01, "mean_absolute_difference_as_percent_of_the_mean_size": 13.7, "mean_absolute_difference_in_changes_between_members_as_percent_of_their_mean_size": 25.9}, "RPBE against r²SCAN+rVV10": {"on_each_member's_sign": {"agree": 8, "disagree": 0, "too_close_to_tell": 1}, "on_each_pair's_order": {"agree": 32, "disagree": 0, "too_close_to_tell": 4}, "mean_difference": 0.00667, "mean_absolute_difference_as_percent_of_the_mean_size": 15.9, "mean_absolute_difference_in_changes_between_members_as_percent_of_their_mean_size": 36.9}}}]}